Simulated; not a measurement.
{"formula": "ScBi", "space_group": "P6_3/mmc", "property": "band gap", "method": {"name": "HSE06, without phonons or spin–orbit coupling, but for the values that name the coupling", "program": "dft", "known_error": "In our tests HSE06 closed several narrow gaps, of up to 0.3 eV, and an optical one of 0.75 eV. A zero can also be false where the real crystal has a lower symmetry."}, "structure": {"cell": {"a": 4.232, "c": 7.036}, "sites": [["Sc", "2a", 0, 0, 0], ["Bi", "2c", "1/3", "2/3", 0.25]], "relaxed_in": "r²SCAN+rVV10", "starting_structure": "a calculated one from the Alexandria database"}, "values": {"band_gap_eV": 0.0, "band_gap_with_spin_orbit_eV": 0.0}, "ground_state": {"method": "r²SCAN+rVV10", "program": "dft", "energy_above_hull_meV_per_atom": 0, "band_gap_eV": 0.0, "band_gap_with_spin_orbit_eV": 0.0, "magnetic_order": "none"}, "notes_on_the_results": {"notes": ["When HSE06 is made self-consistent with spin–orbit coupling, there is still no gap."]}, "run_times": {"this_property": ["HSE06 single point with band energies (4 atoms, 196 k-points, bands at 2 k-points): 14 s on 16 vCPUs (AMD EPYC).", "r²SCAN+SOC single point with band energies (4 atoms, 320 k-points, with a search for the band edges over many further k-points): 8 s on 16 vCPUs (AMD EPYC).", "HSE06+SOC single point with band energies (4 atoms, 196 k-points, bands at 2 k-points): 2.3 min on 16 vCPUs (AMD EPYC).", "r²SCAN single point, 2 runs (4 atoms): 5 s (144 k-points) and 15 s (2,560 k-points) on 4 vCPUs (AMD EPYC).", "r²SCAN single point with band energies (4 atoms, 486 k-points, bands at 188 k-points): 10 s on 4 vCPUs (AMD EPYC).", "Together these used 44 vCPU-minutes."]}}